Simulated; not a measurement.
{"formula": "Mg4AuGa", "space_group": "P4/mmm", "property": "orbital make-up of the electronic states", "method": {"name": "r²SCAN, with Löwdin's projections of the states", "program": "our DFT code", "known_error": "In our tests on 61 crystals, our DFT code and VASP agreed within 0.05 eV on a centre and 1 point on a share nine times in ten, but another choice of orbitals often changes a share by 10 to 60% of itself, and typically moves a centre by 0.1 eV, or by 0.3 for an early metal's d and 0.7 for a metal's p."}, "notes": ["Our DFT code projects the states on free atoms' orbitals, made orthogonal by Löwdin's method, and our own script averages over energy, so counts and shares are approximate.", "A shell's centre is the mean energy of the middle 80% of its filled states, over all its element's atoms, and its marks are the means around their 10% and 90% points. Its count includes its share of the bonds, so a formally empty shell has one too.", "Energies are from the Fermi level, and states are counted down to −12 eV, or −17 for Ga 4s and Ga 4p. A shell may have gaps between its marks, so its centre is a mean and needn't be a level. Weight in a distant band can pull a mark far out, and the centre too.", "Densities of states are of both spins, and are converged to about 5%, except beside narrow peaks and in dips. Those at the Fermi level are averaged over about 0.1 eV, so beside a steep edge they take in its tail.", "These states are calculated without spin–orbit coupling, which would split Au 5d."], "caution": "Some of these results are doubtful; see the notes after them.", "structure": {"cell": {"a": 4.547, "c": 6.394}, "sites": [["Mg", "4i", 0, 0.5, 0.2485], ["Au", "1a", 0, 0, 0], ["Ga", "1d", 0.5, 0.5, 0.5]], "relaxed_in": "r²SCAN", "starting_structure": "a calculated one from the Alexandria database"}, "values": {"filled_shells": {"Au 5d": {"electrons_per_atom": 9.8, "centre_eV": -5.08, "lower_mark_eV": -5.4, "upper_mark_eV": -4.8}, "Ga 4s": {"electrons_per_atom": 1.7, "centre_eV": -6.29, "lower_mark_eV": -7.7, "upper_mark_eV": -2.3}, "Ga 4p": {"electrons_per_atom": 3.8, "centre_eV": -1.85, "lower_mark_eV": -3.9, "upper_mark_eV": -0.3}}, "states_at_the_fermi_level_per_eV_per_atom": 0.46, "mean_states_per_eV_per_atom_in_ranges_from_the_fermi_level": {"−1.5 to 0 eV": 0.4, "−0.3 to 0 eV": 0.47, "0 to 0.3 eV": 0.45, "0 to 1.5 eV": 0.33}, "shares_at_the_fermi_level_percent": {"Ga 4p": 39, "Ga 4s": 2, "Au 5d": 1, "the rest": 58}, "states_at_the_fermi_level_per_eV_per_atom_of_its_element": {"Au 5d": 0.026, "Ga 4s": 0.048, "Ga 4p": 1.08}}, "ground_state": {"method": "r²SCAN", "program": "our DFT code", "energy_above_hull_meV_per_atom": 81, "magnetic_order": "none"}, "notes_on_the_results": {"notes": ["Within 1.5 eV of the Fermi level the density of states, per eV and atom and averaged over about 0.1 eV, is highest (0.50) at −0.70 eV. Within 1.5 eV of the Fermi level it is lowest (0.27) at the upper end of that range.", "The rest of the states lies in shells that aren't named, such as most elements' outer s, or in no orbital, as between the atoms. At the Fermi level it is so large that the named shells are a poor description. Most metals' empty p shells aren't projected on, so their neighbours' counts and shares take in part of that weight."]}, "run_times": {"this_property": ["Our DFT code, r²SCAN single point with density of states (6 atoms, 384 k-points, 2,475-point k-mesh for the density of states): 16 s on 4 vCPUs (AMD EPYC)."]}}